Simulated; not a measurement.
{"property": "how strain changes a hop's barrier", "host": "diamond", "formula": "C", "defect": "an interstitial Ru", "symbol": "Ru_i", "method": "Plane-wave PAW DFT, in a supercell of 256 sites with one k-point away from Γ, Gaussian smearing of 0.01 eV and no symmetry, at 0 K and without vibrations, dispersion or spin–orbit coupling. The starts are the lowest form and the highest saddle of the lowest path for long-range travel that a search with elastic bands had found in r²SCAN, without strain and with an older build. r²SCAN relaxed the atoms to 0.005 eV/Å without strain, and to 0.01 at each strain of the series. The saddle, to twice those forces, came from a minimum-mode search that tested its curvature and order once but not its ends, and was mostly followed by relaxations across that mode and our own Newton steps along it. HSE06 and PBEsol each moved the atoms again, without strain. Each method has its own lattice and elastic constants, and its cutoff's middle is 450 eV in r²SCAN, 390 eV in HSE06 and 390 eV in PBEsol. Each relaxed cell was searched for lower electronic states, with an open shell's net spin held. A strained one starts from the unstrained structure and magnetic order, so another form may come lower under strain. Dipoles come from the stress less the perfect supercell's, averaged over the defect's own symmetry.", "known_error": "This kind missed its check against measurements. The main methods missed five measured migration volumes, all small, by 93% of their mean size on average. Only one was in a host with a gap, germanium, where r²SCAN has the right sign but over twice the size. No saddle's anisotropy was checked. A migration volume can depend on the supercell's size, mostly in oxides and Ge. In r²SCAN a larger supercell changed 13 of 77 migration volumes by over 10% and 0.5 Å³, with a median of 19% among those. Ten of them were among the 32 in oxides, and two among the five in Ge.", "definitions": "Strain and stress are positive in tension. The conventional cell's a lies along x and its b in the plane of x and y, and tensors are listed as xx, yy, zz, yz, xz and xy. The elastic dipole is minus the formation energy's slope in the strain, with the atoms' chemical potentials fixed. The relaxation volume is that energy's slope in the pressure, where 1 Å³ is 6.24 meV/GPa. It's the crystal's change of volume at a fixed number of sites. An atom's listed neighbours are only its nearest, and may leave out bonds that are over about a tenth longer. The barrier is the saddle's energy over the lowest form's, which needn't lie beside it, and leaves out the defect's formation. The migration dipole is the saddle's less the mean over the lowest form's orientations, and a positive migration volume means that pressure raises the barrier. Under biaxial strain the crystal is a film on the named plane with a free face, and under uniaxial stress a bar along the named direction with free sides, both by linear elasticity. Slopes are for the printed orientation under each equivalent plane or direction. The series takes at each sign the one that lowers the energy most, as if the defect could turn, and does so for the form and the saddle separately, so it gives the easiest copy of this hop, which needn't be enough for long-range travel. The barrier's slopes hold only while a strain splits the lowest form's orientations by less than kT.", "notes": ["In its lowest form the added Ru has taken a site of C, and the lattice nearby has made room for the C that it ousted.", "By the search, a change of spin on the way could lower the barrier.", "Another saddle on the path lay within 0.15 eV of this one, and could become the highest under strain.", "This charge needn't be the stable one at a given Fermi level."], "host_crystal": {"space_group": "Fd-3m", "a_b_c_Å": {"r²SCAN": [3.56, 3.56, 3.56], "HSE06": [3.545, 3.545, 3.545], "PBEsol": [3.554, 3.554, 3.554]}, "volume_per_atom_Å3": {"r²SCAN": 5.64, "HSE06": 5.57, "PBEsol": 5.61}, "bulk_modulus_GPa": {"r²SCAN": 451, "HSE06": 471, "PBEsol": 451}, "elastic_constants_in_r²SCAN_GPa": {"C11": 1113, "C12": 120, "C44": 588}, "band_gap_eV": {"r²SCAN": 4.36, "HSE06": 5.33, "PBEsol": 4.03}, "gap_under_pressure_meV_per_GPa": {"r²SCAN": 5.1, "HSE06": 5.3, "PBEsol": 5.0}}, "lowest_form": {"charge": 0, "net_spin_μB": 2, "structure_in_r²SCAN": {"point_group_within_0.04_Å": "m", "in_words": "One Ru has 4 C at 1.82 to 1.89 Å and 1 C at 2.18 Å, and lies 0.16 Å from a site of C, which in the perfect crystal has 4 neighbours at a mean 1.54 Å. One C has 3 C at 1.32 to 1.44 Å, and lies 0.63 Å from a site of C, which in the perfect crystal has 4 neighbours at a mean 1.54 Å. One C lies between the sites, with 3 C at 1.32 to 1.38 Å. The host's other largest moves are C by 0.48 Å. The largest moments, in μB, are 0.49 on C, 0.34 on C, 0.18 on Ru and 0.14 on C.", "nearest_atoms_Å": ["Ru -0.05 1.08 -1.08", "C -0.60 -0.40 0.40", "C 0.65 -0.68 0.68", "C 1.08 -1.60 1.60", "C 1.30 0.18 -0.18", "C -1.14 0.38 1.49", "C -1.14 -1.49 -0.38", "C -1.10 0.13 -2.23", "C -1.10 2.23 -0.13", "C 1.01 2.19 -2.19"]}, "Bader_charges_and_volumes_in_r²SCAN": "Ru +0.66 e and 10.6 Å³; C -0.13 e and 5.4 Å³; C -0.08 e and 5.4 Å³", "elastic_dipole_eV": {"r²SCAN": [95.0, 47.5, 47.5, 1.8, 5.0, -5.0], "HSE06": [95.2, 48.1, 48.1, 1.8, 5.1, -5.1], "PBEsol": [91.5, 45.9, 45.9, 2.1, 4.5, -4.5]}, "relaxation_volume_Å3": {"r²SCAN": 22.5, "HSE06": 21.7, "PBEsol": 21.7}}, "saddle": {"charge": 0, "net_spin_μB": 2, "structure_in_r²SCAN": {"point_group_within_0.04_Å": "1", "in_words": "One Ru has 4 C at 1.81 to 1.83 Å, and lies on a site of C, which in the perfect crystal has 4 neighbours at a mean 1.54 Å. One C has 3 C at 1.35 to 1.46 Å, and lies 0.53 Å from a site of C, which in the perfect crystal has 4 neighbours at a mean 1.54 Å. One C lies between the sites, with 4 C at 1.35 to 1.61 Å. The host's other largest moves are C by 0.39 Å and C by 0.32 Å. The largest moments, in μB, are 0.50 on C, 0.38 on C and 0.18 on C.", "nearest_atoms_Å": ["C -0.62 0.03 1.21", "C 0.71 0.01 0.99", "Ru -0.08 -0.04 -2.20", "C -1.22 0.96 0.37", "C 0.92 -1.28 0.50", "C -1.12 -0.92 2.19", "C 1.03 0.85 2.19", "C 1.66 0.20 -0.29", "C 0.91 1.09 -1.18", "C 0.94 -1.08 -3.27", "C -1.15 -1.06 -1.16", "C -1.15 1.00 -3.26"]}, "Bader_charges_and_volumes_in_r²SCAN": "Ru +0.65 e and 10.8 Å³; C -0.06 e and 5.6 Å³; C -0.10 e and 5.1 Å³", "elastic_dipole_eV": {"r²SCAN": [84.7, 72.6, 40.6, -6.9, 11.2, -3.9], "HSE06": [84.7, 72.6, 40.9, -8.1, 11.8, -3.0], "PBEsol": [80.3, 70.4, 39.5, -7.8, 11.1, -3.1]}, "relaxation_volume_Å3": {"r²SCAN": 23.4, "HSE06": 22.5, "PBEsol": 22.5}}, "hop": {"largest_moves_between_its_ends": "C by (0.2, -0.2, -1.0) Å", "barrier_eV": {"r²SCAN": 4.24, "HSE06": 4.34, "PBEsol": 4.13}, "migration_dipole_eV": {"r²SCAN": [21.3, 9.3, -22.7, -6.9, 11.2, -3.9], "HSE06": [20.8, 8.8, -22.9, -8.1, 11.8, -3.0], "PBEsol": [19.2, 9.3, -21.6, -7.8, 11.1, -3.1]}, "migration_volume_Å3": {"r²SCAN": 0.9, "HSE06": 0.8, "PBEsol": 0.8}, "slopes_of_the_barrier": {"meV_per_%_of_biaxial_strain": {"(0 0 1)": {"r²SCAN": -355, "HSE06": -351, "PBEsol": -342}, "(0 1 0)": {"r²SCAN": 34, "HSE06": 42, "PBEsol": 48}, "(1 0 0)": {"r²SCAN": 180, "HSE06": 191, "PBEsol": 174}}, "meV_per_%_of_strain_under_uniaxial_stress": {"[1 1 0]": {"r²SCAN": -136, "HSE06": -143, "PBEsol": -137}, "[1 -1 0]": {"r²SCAN": -215, "HSE06": -204, "PBEsol": -201}, "[1 0 -1]": {"r²SCAN": 130, "HSE06": 140, "PBEsol": 136}, "[0 1 1]": {"r²SCAN": 159, "HSE06": 176, "PBEsol": 164}, "[1 0 1]": {"r²SCAN": -97, "HSE06": -98, "PBEsol": -88}, "[0 1 -1]": {"r²SCAN": 19, "HSE06": 13, "PBEsol": 7}}}, "classical_rates_with_an_assumed_prefactor_of_1e13_per_s": {"at_400_°C": {"log10_of_hops_per_s": {"r²SCAN": -18.7, "HSE06": -19.5, "PBEsol": -17.9}, "factor_at_1_GPa_of_pressure": {"r²SCAN": 0.9, "HSE06": 0.92, "PBEsol": 0.92}, "range_of_the_methods_in_decades": 1.6}, "at_1000_°C": {"log10_of_hops_per_s": {"r²SCAN": -3.8, "HSE06": -4.2, "PBEsol": -3.4}, "factor_at_1_GPa_of_pressure": {"r²SCAN": 0.95, "HSE06": 0.96, "PBEsol": 0.95}, "range_of_the_methods_in_decades": 0.8}}}, "agreement_of_the_methods": "Each of the defect's volumes and slopes has 3 methods. Of the 12 that aren't close to zero, they agree on every sign, and their range is a median 8% of the largest size.", "series_in_r²SCAN": {"hydrostatic_pressure": {"volume_change_%": [-1.5, 0.0, 1.5], "pressure_GPa": [6.97, 0.0, -6.56], "lowest_form": {"change_in_formation_energy_meV": [963, 0, -937], "mean_distance_from_Ru_to_its_4_nearest_C_Å": [1.843, 1.85, 1.857]}, "saddle": {"change_in_formation_energy_meV": [1000, 0, -981], "mean_distance_from_Ru_to_its_4_nearest_C_Å": [1.808, 1.815, 1.822]}, "barrier_eV": [4.276, 4.239, 4.194]}, "biaxial_strain_on_(0 0 1)_unless_another_is_named": {"strain_%": [-2.0, -1.0, 0.0, 1.0, 2.0], "stress_GPa": [-26.07, -12.54, 0.0, 11.62, 22.38], "volume_change_per_unit_strain": 1.78, "lowest_form": {"plane": ["(1 0 0)", "(1 0 0)", null, "(0 0 1)", "(0 0 1)"], "change_in_formation_energy_meV": [1505, 749, 0, -1306, -2581], "mean_distance_from_Ru_to_its_4_nearest_C_Å": [1.838, 1.844, 1.85, 1.859, 1.869]}, "saddle": {"plane": ["(1 0 0)", "(1 0 0)", null, "(0 0 1)", "(0 0 1)"], "change_in_formation_energy_meV": [1954, 962, 0, -1477, -2933], "mean_distance_from_Ru_to_its_4_nearest_C_Å": [1.8, 1.807, 1.815, 1.823, 1.832]}, "barrier_eV": [4.688, 4.452, 4.239, 4.068, 3.887]}, "uniaxial_stress_along_[1 1 0]_unless_another_is_named": {"strain_%": [-1.0, 0.0, 1.0], "stress_GPa": [-12.3, 0.0, 11.54], "volume_change_per_unit_strain": 0.88, "lowest_form": {"direction": ["[0 1 -1]", null, "[1 -1 0]"], "change_in_formation_energy_meV": [345, 0, -698], "mean_distance_from_Ru_to_its_4_nearest_C_Å": [1.848, 1.85, 1.855]}, "saddle": {"direction": ["[0 1 1]", null, "[1 -1 0]"], "change_in_formation_energy_meV": [390, 0, -778], "mean_distance_from_Ru_to_its_4_nearest_C_Å": [1.811, 1.815, 1.819]}, "barrier_eV": [4.284, 4.239, 4.159]}}, "run_times": ["r²SCAN relaxation and search for lower states of the perfect supercell, in the DFT code (256 atoms): 114 s on 8 vCPUs (AMD EPYC).", "r²SCAN relaxation and search for lower states, in the DFT code (257 atoms): 410 s on 8 vCPUs (Intel Xeon).", "r²SCAN relaxations and searches for lower states under strain of the perfect supercell, in the DFT code, 6 runs (256 atoms): 126 to 235 s each on 8 vCPUs (AMD EPYC).", "r²SCAN relaxations and searches for lower states under strain, in the DFT code (257 atoms): 3,406 s on 8 vCPUs (Intel Xeon).", "r²SCAN saddle search and search for lower states, in the DFT code (257 atoms): 2,133 s on 8 vCPUs (Intel Xeon).", "r²SCAN saddle searches and searches for lower states under strain, in the DFT code (257 atoms): 9,510 s on 8 vCPUs (Intel Xeon).", "HSE06 relaxation and search for lower states of the perfect supercell, in the DFT code (256 atoms): 571 s on 8 vCPUs (AMD EPYC).", "HSE06 relaxation and search for lower states, in the DFT code (257 atoms): 28 s on one H100.", "HSE06 saddle search and search for lower states, in the DFT code (257 atoms): 37 s on one H100.", "PBEsol relaxation and search for lower states of the perfect supercell, in the DFT code (256 atoms): 39 s on 8 vCPUs (AMD EPYC).", "PBEsol relaxation and search for lower states, in the DFT code (257 atoms): 176 s on 8 vCPUs (Intel Xeon).", "PBEsol saddle search and search for lower states, in the DFT code (257 atoms): 368 s on 8 vCPUs (Intel Xeon)."]}